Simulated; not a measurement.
{"series": "surface segregation, as the crystal changes (dopant: Sn; face: (001)-2×1; cover: Cl)", "what_changes": "the crystal", "about": "These values are gathered from the members' own records, and the series may have further members that aren't given here. A pair of members is compared in the methods that have both. The methods disagree on it if two put it in opposite orders, each by more than any stated margin, and it's otherwise too close to tell if one is within that margin. Signs are counted likewise. A percentage is null where the mean size is within the margin. Agreement between methods doesn't show that they're right.", "quantities": [{"quantity": "the segregation energy from a deep layer to the lowest site in the outermost layer of the atoms that it replaces, with any cover left in place, in eV", "methods_and_checks": ["Plane-wave PAW DFT on slabs in the DFT code, with no zero-point terms. The structures were relaxed with r²SCAN+rVV10, and any other method is a single point on those. This sort of step missed our check against measurements. Against 6 measured segregation enthalpies on Si(001) and Ge(001), r²SCAN+rVV10 was off by 0.29 eV on average (53% of their mean size), and too low in 4. On the same structures the error was 0.30 eV (53%) in HSE06-D3(BJ), 0.26 eV (47%) in rev-vdW-DF2, 0.28 eV (51%) in RPBE. Of 9 differences over 0.3 eV between those cases, r²SCAN+rVV10 had the right sign in 8, and was off by 0.39 eV (72%) on average. The references are all one laboratory's, from growth that may not have reached equilibrium, and no compound was checked. RPBE has no dispersion term, so can put a state that dispersion binds, as it does a large adsorbed molecule, far too high. The methods' agreement is therefore also counted without it. "], "members": [{"member": "Ge, in a cell of four dimers", "r²SCAN+rVV10": -0.27, "HSE06-D3(BJ)": -0.22, "rev-vdW-DF2": -0.25, "RPBE": -0.26}, {"member": "Si", "r²SCAN+rVV10": -0.1, "HSE06-D3(BJ)": -0.05, "rev-vdW-DF2": -0.12, "RPBE": -0.15, "ωB97M-V": -0.01}], "agreement": {"margin": 0.03, "all methods but RPBE": {"on_each_member's_sign": {"agree": 1, "disagree": 0, "too_close_to_tell": 1}, "on_each_pair's_order": {"agree": 1, "disagree": 0}}, "all methods": {"on_each_member's_sign": {"agree": 1, "disagree": 0, "too_close_to_tell": 1}, "on_each_pair's_order": {"agree": 1, "disagree": 0}}, "HSE06-D3(BJ) against r²SCAN+rVV10": {"on_each_member's_sign": {"agree": 2, "disagree": 0}, "on_each_pair's_order": {"agree": 1, "disagree": 0}, "mean_difference": 0.05, "mean_absolute_difference_as_percent_of_the_mean_size": 27.0, "mean_absolute_difference_in_changes_between_members_as_percent_of_their_mean_size": 0.0}, "rev-vdW-DF2 against r²SCAN+rVV10": {"on_each_member's_sign": {"agree": 2, "disagree": 0}, "on_each_pair's_order": {"agree": 1, "disagree": 0}, "mean_difference": 0.0, "mean_absolute_difference_as_percent_of_the_mean_size": 10.8, "mean_absolute_difference_in_changes_between_members_as_percent_of_their_mean_size": 23.5}, "RPBE against r²SCAN+rVV10": {"on_each_member's_sign": {"agree": 2, "disagree": 0}, "on_each_pair's_order": {"agree": 1, "disagree": 0}, "mean_difference": -0.02, "mean_absolute_difference_as_percent_of_the_mean_size": 16.2, "mean_absolute_difference_in_changes_between_members_as_percent_of_their_mean_size": 35.3}}}, {"quantity": "the segregation energy from a deep layer to the lowest site in the second outermost layer of the atoms that it replaces, with any cover left in place, in eV", "methods_and_checks": ["Plane-wave PAW DFT on slabs in the DFT code, with no zero-point terms. The structures were relaxed with r²SCAN+rVV10, and any other method is a single point on those. This sort of step missed our check against measurements. Against 6 measured segregation enthalpies on Si(001) and Ge(001), r²SCAN+rVV10 was off by 0.29 eV on average (53% of their mean size), and too low in 4. On the same structures the error was 0.30 eV (53%) in HSE06-D3(BJ), 0.26 eV (47%) in rev-vdW-DF2, 0.28 eV (51%) in RPBE. Of 9 differences over 0.3 eV between those cases, r²SCAN+rVV10 had the right sign in 8, and was off by 0.39 eV (72%) on average. The references are all one laboratory's, from growth that may not have reached equilibrium, and no compound was checked. RPBE has no dispersion term, so can put a state that dispersion binds, as it does a large adsorbed molecule, far too high. The methods' agreement is therefore also counted without it. "], "members": [{"member": "Ge, in a cell of four dimers", "r²SCAN+rVV10": -0.04, "HSE06-D3(BJ)": -0.02, "rev-vdW-DF2": -0.03, "RPBE": -0.01}, {"member": "Si", "r²SCAN+rVV10": -0.11, "HSE06-D3(BJ)": -0.09, "rev-vdW-DF2": -0.12, "RPBE": -0.09, "ωB97M-V": -0.1}], "agreement": {"margin": 0.03, "all methods but RPBE": {"on_each_member's_sign": {"agree": 1, "disagree": 0, "too_close_to_tell": 1}, "on_each_pair's_order": {"agree": 1, "disagree": 0}}, "all methods": {"on_each_member's_sign": {"agree": 1, "disagree": 0, "too_close_to_tell": 1}, "on_each_pair's_order": {"agree": 1, "disagree": 0}}, "HSE06-D3(BJ) against r²SCAN+rVV10": {"on_each_member's_sign": {"agree": 1, "disagree": 0, "too_close_to_tell": 1}, "on_each_pair's_order": {"agree": 1, "disagree": 0}, "mean_difference": 0.02, "mean_absolute_difference_as_percent_of_the_mean_size": 26.7, "mean_absolute_difference_in_changes_between_members_as_percent_of_their_mean_size": 0.0}, "rev-vdW-DF2 against r²SCAN+rVV10": {"on_each_member's_sign": {"agree": 1, "disagree": 0, "too_close_to_tell": 1}, "on_each_pair's_order": {"agree": 1, "disagree": 0}, "mean_difference": 0.0, "mean_absolute_difference_as_percent_of_the_mean_size": 13.3, "mean_absolute_difference_in_changes_between_members_as_percent_of_their_mean_size": 28.6}, "RPBE against r²SCAN+rVV10": {"on_each_member's_sign": {"agree": 1, "disagree": 0, "too_close_to_tell": 1}, "on_each_pair's_order": {"agree": 1, "disagree": 0}, "mean_difference": 0.025, "mean_absolute_difference_as_percent_of_the_mean_size": 33.3, "mean_absolute_difference_in_changes_between_members_as_percent_of_their_mean_size": 14.3}}}]}